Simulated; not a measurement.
{"property": "core-level binding energies and their shifts (XPS)", "surface": "hydroxylated hexagonal La₂O₃(0001), with 10.0 OH per nm²", "species": "What this step leaves on the surface.", "step": "First ligand exchange, on hydroxylated hexagonal La₂O₃(0001), with 10.0 OH per nm²: Hf(NEtMe)₄ binds at O–H and loses NEtMe as HNEtMe", "equation": "O–H* + Hf(NEtMe)₄ → O–Hf(NEtMe)₃* + HNEtMe", "notation": "A star marks what is bound to the surface. NEtMe is ethylmethylamido.", "molecules": ["Hf(NEtMe)₄, tetrakis(ethylmethylamido)hafnium (TEMAH)", "HNEtMe, ethylmethylamine"], "structure_from": "r²SCAN+rVV10 in our DFT code relaxed it, after a search with a learned potential. In that functional the step's energy is -2.53 eV, where a negative one is downhill. That doesn't show that the step occurs, and the product may have lower forms.", "series": ["Core levels after a step on several surfaces: Hf(NEtMe)₄ binds at X–H and loses NEtMe as HNEtMe, changing the surface", "Core levels after a step on hydroxylated hexagonal La₂O₃(0001), with 10.0 OH per nm²: M(NEtMe)₄ binds at O–H and loses NEtMe as HNEtMe, changing the central atom M", "Core levels after a step on hydroxylated hexagonal La₂O₃(0001), with 10.0 OH per nm²: HfL₄ binds at O–H and loses L as HL, changing the ligand L", "Core levels after a step on hydroxylated hexagonal La₂O₃(0001), with 10.0 OH per nm²: Hf(NEtMe)₄ loses one NEtMe after another, the first as it arrives from the gas, changing the number of ligands already lost"], "slab": "The slab was cut from the bulk crystal, with 2 layers of five planes, of which the lowest is held. Water was split on it, at places that were sought with the learned potential PET-MAD and ranked in r²SCAN+rVV10. Its top layer is an oxyhydroxide, with one OH in twelve buried. Its back is bare and relaxed. Here its cell has 60 O, 36 La, 35 H, Hf, 9 C and 3 N in all, on 1.20 nm², which makes 0.83 of the added species per nm². The ending has many forms. This is the lowest that a search found in this cell, and an adsorbate may bring about a lower one. The clean face is metastable, as a rearranged form of a slab of 108 atoms lies about 0.2 eV lower in r²SCAN+rVV10.", "definition": "A binding energy is the energy that takes one electron out of that atom's core shell, with the other electrons relaxed and the nuclei held, as in the main line of an X-ray photoelectron spectrum (XPS). It counts from the clean face's vacuum level, with the substrate's own lines held where they are on the clean face, as spectra are aligned in practice. A measured spectrum counts from the sample's Fermi level, and so lies several eV lower, so it's the distances between the lines here, the substrate's included, that compare with one. A shift is this line less the other, so that a positive one is a higher binding energy. Its initial-state part is the change in the depth of the shell's Kohn–Sham level without a hole, and its final-state part is the rest, which is negative where the hole is better screened. Satellites, multiplets and vibrations are left out.", "method": "Plane-wave PAW DFT in VASP 6.6.1, in r²SCAN, HSE06 and PBEsol, all on that one structure, with a cutoff of 450 eV, real-space projectors, Gaussian smearing of 0.05 eV, the Γ point, and the Coulomb kernel cut off across the vacuum. The PAW files are O, La, H, Hf_sv_GW, C and N_GW. Each energy is the difference of two self-consistent total energies, with and without the hole (ΔSCF). The hole is spherical and has no spin, and the rest of the core is frozen. The runs have no spin. The electron leaves the slab. Our own classical correction turns the thin slab, with a hole in every cell, into a thick solid with one hole. It treats the hole as a charge in a layered dielectric (after Komsa and Pasquarello, Phys. Rev. Lett. 110, 095505, 2013), whose permittivity is the slab's own answer to a field in r²SCAN. With a hole the bands' fillings are held, with few or no empty bands, so VASP's warnings of too few bands and of their order are expected. The energy is minimised until a step gains under 3 meV, or for at most 16 steps (twice, if those still gain over 30), in PBEsol from the ground state's orbitals, and then in each other functional from the last one's. That aims at the state which grows out of the ground state, though where the hole pulls an empty level down, electrons can drift into it. Charges are Bader's, from critic2, and count the hole's own. They're only a rough guide to a shift, since a hole makes its atom's basin swell, and the border between two atoms of one element moves easily. So a species' gain of Bader electrons overstates what the hole draws from the slab, most of all where its atom is bonded to the surface. A bond here is a distance within about 0.4 Å of the sum of two covalent radii.", "scale": "The calculation gives only differences, so each functional is made to match one measured line of each element, which no shift depends on: Hf 4f7/2 at 14.2 eV from the Fermi level in hafnium (as given by the X-Ray Data Booklet), with HSE06 made to match r²SCAN on HfCl4 gas instead; N 1s at 405.52 eV in NH3 gas (as given by Jana and Herbert, 2023); C 1s at 290.84 eV in CH4 gas (as given by Wang and Chong, 2025); O 1s at 539.9 eV in H2O gas (as given by Ozaki et al., 2016). ", "known_errors": "Our lab check was on OH, water and small molecules on oxides, half of them on TiO₂. r²SCAN missed 14 measured shifts between two lines of one element in one sample by 0.30 eV on average, or 11% of their mean size (HSE06 by 0.31 eV and PBEsol by 0.29 eV), and by 1.1 at most, and had the right sign in 14 of the 14 of 0.2 eV or more. It missed 4 distances between lines of unlike elements by 0.34 eV on average, or 0.16% (HSE06 by 0.26 eV and PBEsol by 0.53 eV), and by 0.5 at most. That met our own marks. It had no case like this one, with such a species on this sort of substrate, so these values' errors may be larger. A transition metal's own line in a compound is less sure: r²SCAN missed 6 measured shifts of Ti, Cr, Fe and Co between gases by 0.45 eV on average, or 18% (HSE06 by 0.30 eV). The scale of Hf is set in a metallic crystal, and carries over to other materials less well. On such scales r²SCAN's binding energies of gases were off from measurements by -0.1 to +0.1 eV for Sn, -1.2 to -0.3 eV for Ti, -1.1 to -0.3 eV for Cr, +0.3 to +0.4 eV for Fe and +0.2 to +0.9 eV for Co (at most 0.3%), and no other element was tested. A distance between such a line and another element's has that error too, and shifts between like compounds should be surer. On the molecules by which we chose the PAW files, r²SCAN's shifts differed on average from those of all-electron PySCF, whose whole core relaxes, by 0.04 eV for Hf (2%; 3 molecules; 0.25 eV in the final-state part alone), 0.04 eV for N (1%; 8 molecules; 0.02 eV in the final-state part alone), 0.05 eV for C (1%; 10 molecules; 0.03 eV in the final-state part alone) and 0.03 eV for O (2%; 8 molecules; 0.05 eV in the final-state part alone). In tests on a few insulators and semiconductors, a line moved by 0.03 eV on average and 0.16 at most with the holes twice as far apart, at the same coverage (21 holes, in PBEsol); by 0.03 eV on average and 0.10 at most with a thicker slab (9 holes, in PBEsol); by 0.01 eV on average and 0.08 at most with a finer k-mesh (15 holes, in PBEsol); by 0.03 eV on average and 0.13 at most with a cutoff of 600 eV and exact projectors (9 holes, in r²SCAN). Between our thin slabs of one compound, the distance of the substrate's own lines from each other varies by up to about 0.4 eV (0.7 in SrTiO₃). No shift of a surface species from a free molecule was checked against measurements, and such a one also has the error of the face's vacuum level. The lines are for this coverage, and include the field of the species in the other cells. In three PBEsol tests outside metals, a quarter of the coverage moved a line by 0.14 to 0.37 eV, or 14 to 27% of the species' change to the vacuum level. A line also depends on its structure: bonds 0.02 Å shorter moved one molecule's Hf 4f by 0.22 eV.", "not_calculated": "La's line, which charge transfer splits in two.", "substrate": {"about": "Its own lines are of a hole on one atom near the clean slab's middle, which is only 6 Å under its outermost atoms, moved by their initial-state shifts to the mean of that element's atoms there.", "doubt": "The energy of the hole in O was slow to settle, so such a line, and the shifts from it, are less sure.", "binding_energy_eV": {"O 1s": {"r²SCAN": 532.08, "HSE06": 532.0, "PBEsol": 532.34}}, "standard_deviation_of_those_atoms'_levels_in_r²SCAN_eV": {"O": 0.11}, "electronic_permittivity_in_the_slab's_middle_in_r²SCAN": 4.2, "change_of_the_vacuum_level_from_the_clean_face's_in_r²SCAN_eV": 0.55}, "lines": [{"line": "Hf 4f7/2", "atom": "Hf1", "which_is": "Hf in C9H24HfN3, bonded to 3 N, and to 2 O of the surface", "atoms_like_it_with_itself": 1, "bond_lengths_ang": {"N": [2.09, 2.1, 2.15], "surface O": [1.94, 2.19]}, "height_over_the_clean_face's_outermost_heavy_atom_ang": 1.5, "doubt": "Its energy was slow to settle, as La₂O₃'s is without a hole too, and so is a little less sure.", "binding_energy_eV": {"r²SCAN": 18.8, "HSE06": 18.8, "PBEsol": 18.51}, "shifts": [{"from": "free Hf(NEtMe)4's Hf bonded to 4 N", "eV": {"r²SCAN": -1.33, "HSE06": -1.33, "PBEsol": -1.35}, "initial-state_part_in_r²SCAN_eV": -0.62, "final-state_part_in_r²SCAN_eV": -0.71}], "in_r²SCAN": {"bader_charge_without_and_with_the_hole_e": [2.44, 2.5], "species'_gain_of_bader_electrons_with_the_hole": 0.34, "correction_for_the_hole's_images_already_included_eV": 3.4}}, {"line": "N 1s", "atom": "N2", "which_is": "N in C9H24HfN3, bonded to 2 C and Hf", "atoms_like_it_with_itself": 3, "bond_lengths_ang": {"C": [1.45, 1.46], "Hf": [2.1]}, "hydrogen_bonds": ["accepted from O, 2.05 Å from the H"], "height_over_the_clean_face's_outermost_heavy_atom_ang": 2.4, "doubt": "Its energy was slow to settle, as La₂O₃'s is without a hole too, and so is a little less sure.", "binding_energy_eV": {"r²SCAN": 401.24, "HSE06": 401.29, "PBEsol": 401.37}, "shifts": [{"from": "free Hf(NEtMe)4's N bonded to 2 C and Hf", "eV": {"r²SCAN": -1.51, "HSE06": -1.52, "PBEsol": -1.56}, "initial-state_part_in_r²SCAN_eV": -0.76, "final-state_part_in_r²SCAN_eV": -0.75}], "in_r²SCAN": {"bader_charge_without_and_with_the_hole_e": [-1.3, -1.21], "species'_gain_of_bader_electrons_with_the_hole": 0.17, "range_of_the_like_atoms'_initial-state_shifts_from_this_one_eV": [-0.21, 0.04], "correction_for_the_hole's_images_already_included_eV": 3.48}}, {"line": "C 1s", "atom": "C3", "which_is": "C in C9H24HfN3, bonded to 2 H, N and C", "atoms_like_it_with_itself": 3, "bond_lengths_ang": {"H": [1.1, 1.11], "N": [1.44], "C": [1.53]}, "height_over_the_clean_face's_outermost_heavy_atom_ang": 2.2, "doubt": "Its energy was slow to settle, as La₂O₃'s is without a hole too, and so is a little less sure.", "binding_energy_eV": {"r²SCAN": 289.41, "HSE06": 289.45, "PBEsol": 289.36}, "shifts": [{"from": "free Hf(NEtMe)4's C bonded to 2 H, N and C", "eV": {"r²SCAN": -1.41, "HSE06": -1.41, "PBEsol": -1.47}, "initial-state_part_in_r²SCAN_eV": -0.46, "final-state_part_in_r²SCAN_eV": -0.95}], "in_r²SCAN": {"bader_charge_without_and_with_the_hole_e": [0.43, -0.72], "species'_gain_of_bader_electrons_with_the_hole": 0.11, "range_of_the_like_atoms'_initial-state_shifts_from_this_one_eV": [-0.28, 0.13], "correction_for_the_hole's_images_already_included_eV": 3.45}}, {"line": "C 1s", "atom": "C4", "which_is": "C in C9H24HfN3, bonded to 3 H and N", "atoms_like_it_with_itself": 3, "bond_lengths_ang": {"H": [1.09, 1.1, 1.1], "N": [1.45]}, "height_over_the_clean_face's_outermost_heavy_atom_ang": 2.6, "doubt": "Its energy was slow to settle, as La₂O₃'s is without a hole too, and so is a little less sure.", "binding_energy_eV": {"r²SCAN": 289.33, "HSE06": 289.38, "PBEsol": 289.24}, "shifts": [{"from": "free Hf(NEtMe)4's C bonded to 3 H and N (the mean of 4 such atoms, at 290.79 eV in r²SCAN, which lie from 290.73 to 290.92)", "eV": {"r²SCAN": -1.46, "HSE06": -1.43, "PBEsol": -1.53}, "initial-state_part_in_r²SCAN_eV": -0.67, "final-state_part_in_r²SCAN_eV": -0.79}], "in_r²SCAN": {"bader_charge_without_and_with_the_hole_e": [0.34, -0.76], "species'_gain_of_bader_electrons_with_the_hole": 0.12, "range_of_the_like_atoms'_initial-state_shifts_from_this_one_eV": [-0.14, 0.07], "correction_for_the_hole's_images_already_included_eV": 3.49}}, {"line": "C 1s", "atom": "C5", "which_is": "C in C9H24HfN3, bonded to 3 H and C", "atoms_like_it_with_itself": 3, "bond_lengths_ang": {"H": [1.09, 1.09, 1.09], "C": [1.53]}, "height_over_the_clean_face's_outermost_heavy_atom_ang": 3.9, "doubt": "Its energy was slow to settle, as La₂O₃'s is without a hole too, and so is a little less sure.", "binding_energy_eV": {"r²SCAN": 288.85, "HSE06": 288.89, "PBEsol": 288.8}, "shifts": [{"from": "free Hf(NEtMe)4's C bonded to 3 H and C", "eV": {"r²SCAN": -1.25, "HSE06": -1.23, "PBEsol": -1.3}, "initial-state_part_in_r²SCAN_eV": -0.45, "final-state_part_in_r²SCAN_eV": -0.8}], "in_r²SCAN": {"bader_charge_without_and_with_the_hole_e": [0.06, -1.07], "species'_gain_of_bader_electrons_with_the_hole": 0.13, "range_of_the_like_atoms'_initial-state_shifts_from_this_one_eV": [-0.2, 0.07], "correction_for_the_hole's_images_already_included_eV": 3.65}}, {"line": "O 1s", "atom": "O6", "which_is": "surface O bonded to H and 2 La, and to Hf of the species", "atoms_like_it_with_itself": 1, "bond_lengths_ang": {"H": [0.97], "La": [2.54, 2.7], "species Hf": [2.19]}, "hydrogen_bonds": ["donated to O, 2.19 Å from the H"], "height_over_the_clean_face's_outermost_heavy_atom_ang": 0.1, "doubt": "Its energy was slow to settle, as La₂O₃'s is without a hole too, and so is a little less sure.", "binding_energy_eV": {"r²SCAN": 534.72, "HSE06": 534.69, "PBEsol": 534.68}, "shifts": [{"from": "the substrate's own line", "eV": {"r²SCAN": 2.64, "HSE06": 2.68, "PBEsol": 2.34}, "initial-state_part_in_r²SCAN_eV": 1.42, "final-state_part_in_r²SCAN_eV": 1.22}], "in_r²SCAN": {"bader_charge_without_and_with_the_hole_e": [-1.34, -0.88], "correction_for_the_hole's_images_already_included_eV": 3.25}}, {"line": "O 1s", "atom": "O7", "which_is": "surface O bonded to 2 La, and to Hf of the species", "atoms_like_it_with_itself": 1, "bond_lengths_ang": {"La": [2.5, 2.5], "species Hf": [1.94]}, "height_over_the_clean_face's_outermost_heavy_atom_ang": -0.2, "doubt": "Its energy was slow to settle, as La₂O₃'s is without a hole too, and so is a little less sure.", "binding_energy_eV": {"r²SCAN": 532.72, "HSE06": 532.66, "PBEsol": 532.87}, "shifts": [{"from": "the substrate's own line", "eV": {"r²SCAN": 0.64, "HSE06": 0.66, "PBEsol": 0.53}, "initial-state_part_in_r²SCAN_eV": 0.36, "final-state_part_in_r²SCAN_eV": 0.28}], "in_r²SCAN": {"bader_charge_without_and_with_the_hole_e": [-1.3, -0.79], "correction_for_the_hole's_images_already_included_eV": 3.25}}], "agreement_of_the_functionals": {"shifts_whose_sign_they_agree_on": 7, "shifts_whose_sign_they_disagree_on": 0, "their_mean_span": "0.11 eV, or 8% of the shifts' mean size"}, "clean_face's_top_atoms'_binding_energies_in_r²SCAN_eV": ["O bonded to H and 2 La, 0.0 Å deep: 534.17", "O bonded to H and 3 La, 0.3 Å deep: 534.66", "O bonded to 4 La, 2.4 Å deep: 532.16", "O bonded to 6 La, 3.3 Å deep: 531.82", "O bonded to 5 La, 3.2 Å deep: 531.90"], "structure": {"about": "In Å, with z along the outward normal. The atoms with lines are numbered, and the rest of the species and the slab's nearest atoms follow.", "cell_ang": [[11.786, 0.0, 0.0], [-5.893, 10.207, 0.0], [0.0, 0.0, 27.0]], "atoms": ["Hf1 0.00 0.00 0.00", "N2 0.41 -1.83 0.95", "C3 -2.96 1.02 0.73", "C4 1.75 -2.36 1.12", "C5 2.66 1.37 2.37", "O6 1.66 -0.30 -1.40", "O7 -1.03 -0.02 -1.64", "C -4.12 0.11 1.13", "N -1.65 0.57 1.15", "C -1.45 0.72 2.57", "H -4.23 0.05 2.21", "H -3.94 -0.91 0.76", "H -5.06 0.46 0.71", "H -2.94 1.12 -0.36", "H -3.17 2.04 1.13", "H -1.62 1.76 2.91", "H -0.42 0.45 2.84", "H -2.10 0.07 3.18", "C -0.90 -3.98 1.18", "C -0.57 -2.58 1.73", "H -0.01 -4.61 1.13", "H -1.31 -3.91 0.17", "H -1.63 -4.47 1.82", "H -1.49 -2.00 1.77", "H -0.22 -2.69 2.77", "H 2.48 -1.71 0.63", "H 1.88 -3.37 0.68", "H 2.03 -2.44 2.18", "C 2.47 1.79 0.91", "N 1.09 1.79 0.46", "C 0.43 3.03 0.85", "H 3.71 1.43 2.66", "H 2.32 0.34 2.51", "H 2.09 2.01 3.04", "H 3.07 1.11 0.28", "H 2.92 2.79 0.77", "H 0.83 3.90 0.29", "H 0.54 3.26 1.92", "H -0.64 2.97 0.66", "H 2.53 0.07 -1.23", "H 0.37 -2.73 -0.89", "H 1.84 2.33 -1.37", "H 4.16 3.51 -0.78", "H -3.66 -0.68 -1.35", "H -1.11 2.62 -1.41", "H -3.51 -3.31 -0.79", "La 0.42 1.04 -3.38", "La -1.68 -1.95 -3.08", "La 2.39 -1.99 -3.15", "H -3.36 3.78 -0.72", "H 4.14 -3.43 -0.77", "O -3.88 -0.53 -2.28", "O 0.38 -3.06 -1.80", "H 4.48 -1.15 -1.34", "O 4.45 -0.54 -2.09", "O -1.08 2.76 -2.36", "La -3.31 1.68 -3.17", "O 2.12 2.47 -2.30", "O -3.47 -3.35 -1.75", "O 4.49 3.75 -1.65", "O 0.35 -1.30 -4.06", "O -3.55 3.89 -1.66", "O -1.83 0.52 -4.65"]}, "run_times": ["the ground state of a slab in VASP, in PBEsol and then r²SCAN and then HSE06, with its answer to a field (144 atoms): 7,852 s on 16 vCPUs (AMD EPYC).", "a core hole of a slab in VASP, in PBEsol and then r²SCAN and then HSE06, 7 runs (144 atoms): 2,175 to 4,204 s each on 16 vCPUs (AMD EPYC, Intel Xeon)."]}